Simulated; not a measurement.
{"formula": "PbBiO2I", "space_group": "Cmcm", "property": "Bader charges", "method": {"name": "r²SCAN, with Bader's analysis of the density", "program": "our DFT code", "known_error": "In our tests on over 100 crystals, our DFT code's and VASP's mean charges of an element differed by 0.01 e in the median, and by about 0.3 e at most, in perchlorates, where our DFT code's match a calculation with all the electrons."}, "notes": ["A Bader charge is not an oxidation state: in a salt it's usually smaller, and in an alloy it also counts how the atoms share the space.", "Our own script averages the atoms' charges, and gives any maximum of the density on a bond between two like atoms of a non-metal or metalloid to those atoms.", "The values leave out spin–orbit coupling.", "The remaining notes are on the crystal's structure and ground state.", "With spin–orbit coupling a gap in r²SCAN is usually too narrow, so it needn't be nearer the real one than the gap without."], "values": {"mean_charges_e": {"Pb": 1.32, "Bi": 1.82, "O": -1.24, "I": -0.65}, "mean_basin_volumes_Å3": {"Pb": 22.9, "Bi": 21.3, "O": 14.0, "I": 42.1}}, "structure": {"cell": {"a": 5.813, "b": 13.719, "c": 5.733}, "sites": [["Pb", "4c", 0, 0.0933, 0.25], ["Bi", "4c", 0, 0.4221, 0.25], ["O", "8e", 0.2665, 0, 0], ["I", "4c", 0, 0.7547, 0.25]], "relaxed_in": "r²SCAN", "starting_structure": "a calculated one from the Alexandria database"}, "ground_state": {"method": "r²SCAN", "program": "our DFT code", "energy_above_hull_meV_per_atom": 0, "magnetic_order": "none"}, "notes_on_the_results": {"notes": ["The remaining notes are on the crystal's structure and ground state.", "Without spin–orbit coupling, a wide gap in r²SCAN of an oxide of Bi is typically within about 10% of the measured edge of absorption."]}, "run_times": {"this_property": ["Our DFT code, r²SCAN single point with Bader charges (10 atoms, 200 k-points): 31 s on 4 vCPUs (Intel Xeon)."]}}